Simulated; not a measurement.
{"formula": "Nb3Rh4In", "space_group": "Pmma", "property": "relaxed structure and formation energy", "method": {"name": "r²SCAN", "program": "dft", "known_error": "On alloys and other crystals with few anions or none in our tests, it missed measured formation enthalpies by 0.05 eV per atom and volumes by 1.5% on average. Its competing phases and elements may have used any of our builds. Put on one zero, their energies agreed within 0.13 meV per atom in nine of ten, but about one magnetic run in fifty ended in another state."}, "notes": ["A learned potential took the relaxation's first steps, and DFT finished it. No distortion of lower symmetry was looked for, except any that an order of spins or orbitals brings, so the crystal may be unstable against one.", "The hull is built from a list of measured and predicted phases of these elements, in the same method. Most of those were relaxed by a learned potential and then loosely by DFT, which in a few left the potential's cell as it was.", "In our tests the cohesive energies of 22 transition metals missed by 0.4 eV per atom on average, and a compound carries its elements' errors in proportion.", "The states at the Fermi level are averaged over about 0.1 eV.", "A label such as Nb1 counts that element's sites, in the structure's order.", "The formation energy is relative to bcc Nb, fcc Rh and tetragonal In.", "Our list of phases has no other structure of this formula, so none was compared."], "structure": {"cell": {"a": 9.161, "b": 5.77, "c": 4.809}, "sites": [["Nb", "2a", 0, 0, 0], ["Nb", "2e", 0.25, 0, 0.3855], ["Nb", "2f", 0.25, 0.5, 0.3953], ["Rh", "4h", 0, 0.2451, 0.5], ["Rh", "4k", 0.25, 0.2474, 0.8738], ["In", "2b", 0, 0.5, 0]], "relaxed_in": "r²SCAN", "before_relaxation": {"source": "a calculated one from the Alexandria database", "space_group": "Pmma", "cell": {"a": 9.249, "b": 5.795, "c": 4.857}, "sites": [["Nb", "2a", 0, 0, 0], ["Nb", "2e", 0.25, 0, 0.3807], ["Nb", "2f", 0.25, 0.5, 0.3899], ["Rh", "4h", 0, 0.2451, 0.5], ["Rh", "4k", 0.25, 0.2479, 0.8714], ["In", "2b", 0, 0.5, 0]]}}, "values": {"formation_energy_eV_per_atom": -0.438, "energy_above_hull_meV_per_atom": 50, "cohesive_energy_eV_per_atom": 5.87, "band_gap_eV": 0.0, "states_at_fermi_level_per_eV_per_atom": 0.68, "unenhanced_sommerfeld_coefficient_mJ_per_K2_per_mol_of_atoms": 1.61, "density_g_per_cm3": 10.52, "volume_Å3_per_atom": 15.89, "magnetic_order": "none", "dimensions_of_bonding": 3, "is_polar": false, "nearest_neighbours_Å": {"Nb–Rh": 2.72, "Rh–In": 2.78}, "neighbours": {"Nb1": "8 Rh (4 at 2.77 and 4 at 2.79 Å), 2 In at 2.89 Å and 2 Nb at 2.95 Å [cuboctahedron]", "Nb2": "8 Rh (6 at 2.75 and 2 at 2.84 Å) and 4 Nb (2 at 2.89 and 2 at 2.95 Å) [anticuboctahedron]", "Nb3": "8 Rh (2 at 2.72, 4 at 2.77 and 2 at 2.90 Å), 2 Nb at 2.89 Å and 2 In at 2.98 Å [anticuboctahedron]", "Rh1": "6 Nb (2 at 2.75, 2 at 2.77 and 2 at 2.79 Å), 2 In at 2.82 Å and 4 Rh (1 at 2.83, 2 at 2.91 and 1 at 2.94 Å) [cuboctahedron]", "Rh2": "6 Nb at 2.72 to 2.90 Å, 2 In at 2.78 Å and 4 Rh (1 at 2.85, 2 at 2.91 and 1 at 2.92 Å) [anticuboctahedron]", "In": "8 Rh (4 at 2.78 and 4 at 2.82 Å) and 4 Nb (2 at 2.89 and 2 at 2.98 Å) [cuboctahedron]"}, "lowest_mixture_of_other_formulas": [{"formula": "NbRh", "space_group": "P4/mmm", "share_of_atoms": 0.5, "formation_energy_eV_per_atom": -0.452, "structure_is_from": "the Materials Project"}, {"formula": "Rh2NbIn", "space_group": "I4/mmm", "share_of_atoms": 0.5, "formation_energy_eV_per_atom": -0.525, "structure_is_from": "OQMD"}], "energy_above_that_mixture_meV_per_atom": 50}, "notes_on_the_results": {"notes": ["No lower state came from starting with parallel or opposed spins."]}, "run_times": {"relaxation_and_ground_state": ["The learned potential PET-MAD, first guess at the structure, which DFT may not use (16 atoms): 12 s on 4 vCPUs (AMD EPYC).", "r²SCAN single point, 4 runs (16 atoms): from 12 s (36 k-points, spin-polarised) to 23 s (144 k-points, light settings) on 4 vCPUs (Intel Xeon), summing to 78 s.", "r²SCAN single point, 9 runs: from 6 s (16 atoms, 120 k-points, spin-polarised, light settings) to 35 s (32 atoms, 60 k-points, spin-polarised, light settings) on 16 vCPUs, summing to 2.8 min.", "r²SCAN relaxation (16 atoms, 144 k-points, 6 steps): 26 s on 16 vCPUs (Intel Xeon).", "r²SCAN single point with band energies (16 atoms, 180 k-points, bands at 170 k-points): 13 s on 16 vCPUs (AMD EPYC).", "Together these used 61 vCPU-minutes."]}}